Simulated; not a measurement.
{"material": "ZrO2 with Ba on 6.25% of the cation sites and compensating vacancies on 3.12% of the O sites, as a (001) film at 0% biaxial strain", "series": ["ZrO2 with n Ba on cation sites and n anion vacancies, in a cell of 32 formula units, as a (001) film at 0% strain: the number n changes", "Fluorite oxides with 2 Ba on cation sites and 2 anion vacancies, in a cell of 32 formula units, as a (001) film at 0% strain: the host changes", "ZrO2 with 2 X on cation sites and 2 anion vacancies, in a cell of 32 formula units, as a (001) film at 0% strain: the element X changes", "ZrO2 with 2 Ba on cation sites and 2 anion vacancies, in a cell of 32 formula units, as a (001) film: the strain changes"], "method": "Plane-wave PAW DFT in our DFT code, with static nuclei, in a neutral periodic cell of 32 formula units, Zr30Ba2O62. Structures were searched with the learned potential PET-MAD, which also proposed the steps, and relaxed on r²SCAN+rVV10's forces at the k-point (¼, ¼, ¼). Values in r²SCAN, PBEsol and LDA are each relaxed again in that functional, on its own lattice, and HSE06's are single points on the r²SCAN+rVV10 structures. Energies, gaps and charges are taken on four k-points that include Γ, after a search for lower electronic states, which also tries spin in the main method, and in the others if the gap is narrow. A gap is between the last filled and the first empty level there, a defect's included. The smooth cutoff is centred at 570 eV, or 510 eV in HSE06. The film is a bulk cell with no surfaces, whose plane is held at this strain from the same composition's stress-free polar phase (positive is tensile). It can stretch and shear out of that plane. The polar phase's long axis is a, its polar and spacer layers alternate along b, and its polar axis is c. Space groups are those of the pure oxides. The starting state was tested for a plateau by relaxing its atoms further, towards 0.001 eV/Å, and then its cell if they moved, and any fall of over 0.5 meV per formula unit was kept. The reversed states and any minimum on a route weren't tested so. The cations are in one fixed quasi-random arrangement. Coordinations are Hoppe's effective ones, with their weighted bond lengths. The dopants' and vacancies' sites aren't searched again in the reversed state, so it can differ in energy. Uniform reversal is a climbing elastic band on which the rows of anions along c are held in step, as is the ions' net shift along a and b. The atoms are otherwise free. A barrier is its top over the starting state. That top wasn't tested for a second unstable direction, so a lower way may lie beside it. The polarisation is half the charge that a reversal moves along c, by Berry phases. Those phases, and the images' and the reversed state's energies, are at (¼, ¼, ¼). The steepest slope is the field along c at which the band's own path would run downhill throughout. Nothing is relaxed in a field, so it only estimates the intrinsic coercive field. Real films switch by nuclei and moving walls, at lower fields. The free path holds no atoms, and its barrier depends on the cell's size. It was searched with PET-MAD, on which its way between the saddles rests. The other methods have only the saddle that is highest in the main one.", "known_errors": ["The checks against measurements give mean differences, for r²SCAN+rVV10 unless another method is named. Our marks were set beforehand. A value's is in brackets, and changes between compositions or stresses have to be within 50% of their size, with 80% going the right way.", "The polarisation by the tetragonal route, against spontaneous ones inferred from Y-doped HfO2 films: 12% off on 3 values (mark 20%). This met our marks.", "That polarisation, against √3 times the remanent one of (111) HfO2 films with Ce, Y or Zr: 2.1 times as large on 5 values (mark 20%); the changes are 46% off; 2 of 2 go the right way. This missed our marks. A remanent value counts only the part of a film that is polar and switches.", "The steepest slope of a uniform reversal's energy against its polarisation, on the route where it's least, against the coercive fields along c of (111) HfO2 films with Ce, Y or Zr: 7.7 times as large on 5 values (mark 50%). This missed our marks. Films switch by nuclei and moving walls.", "Barriers have no measured values. Other dopants weren't checked, nor the effects of vacancies or strain.", "VASP's r²SCAN+rVV10 differs by 4% on 22 barriers (of 74 meV per formula unit on average).", "In undoped crystals, on 24 barriers (of 106 meV per formula unit on average), the differences from the RPA are 5% for r²SCAN+rVV10, 7% for r²SCAN, 5% for PBEsol, 9% for LDA and 12% for HSE06.", "The free path is searched twice, the second time harder, and the lower sound one is kept. ", "Our DFT code warns that the Berry phases' mesh is coarse, but 2×2×4 k-points changed 15 polarisations by 0.3% at most.", "Another quasi-random arrangement of the dopants changed 48 uniform barriers by 11% on average, and 37 meV per formula unit at most."], "starting_state": {"r²SCAN+rVV10": {"a_b_c_A": [5.315, 5.056, 5.143], "angles_deg": [90.2, 90.0, 90.0], "volume_per_cation_site_A3": 34.55, "by_element": {"Ba": {"coordination": 6.8, "bond_A": 2.612, "bader_charge_e": 1.54}, "Zr": {"coordination": 6.5, "bond_A": 2.14, "bader_charge_e": 2.68}, "O": {"coordination": 3.2, "bond_A": 2.14, "bader_charge_e": -1.34}}, "mean_anion_shifts_from_fluorite_A": {"tetragonal_along_a": 0.359, "polar_along_c": 0.296, "antipolar_along_c": 0.295}, "mean_stress_in_the_plane_GPa": 0.0}, "gap_eV": {"r²SCAN+rVV10": 4.15, "HSE06": 5.21}}, "uniform_reversal": {"by the tetragonal structure": {"motion": "The threefold oxygens go back through their fluorite sites, and the same layers end polar.", "no_band_to_a_reversed_state": "In r²SCAN+rVV10 the reversed state relaxed to a structure nearer to the tetragonal phase. It ended 0.41 Å rms from the pure tetragonal phase, with 6 atoms over 0.7 Å from its sites, and 22% of the way to the antipolar phase.", "r²SCAN+rVV10": {"tetragonal_minimum": "a distorted one, in which only 27% of the Hf and Zr that could have eight bonds keep them", "anions'_mean_travel_against_the_cations_A": 0.248, "effective_charge_of_an_anion_over_that_travel_e": -1.97, "images": {"charge_switched_uC_per_cm2": [0.0, 6.1, 13.5, 22.0, 31.1, 37.2, 43.8], "energy_meV_per_formula_unit": [0.0, 9.0, 23.1, 35.3, 39.8, 33.4, 23.0], "largest_force_left_eV_per_A": 0.04}}, "top": {"r²SCAN+rVV10": {"a_b_c_A": [5.315, 5.056, 5.173], "angles_deg": [90.4, 90.0, 90.0], "volume_per_cation_site_A3": 34.75, "by_element": {"Ba": {"coordination": 7.9, "bond_A": 2.636, "bader_charge_e": 1.54}, "Zr": {"coordination": 6.2, "bond_A": 2.129, "bader_charge_e": 2.68}, "O": {"coordination": 3.1, "bond_A": 2.133, "bader_charge_e": -1.35}}, "mean_anion_shifts_from_fluorite_A": {"tetragonal_along_a": 0.277, "polar_along_c": 0.116, "antipolar_along_c": 0.114}, "mean_stress_in_the_plane_GPa": -1.4}, "gap_eV": {"r²SCAN+rVV10": 4.03, "HSE06": 5.12}}}, "with the layers changing roles": {"motion": "The spacer layers turn polar as the polar ones turn into spacers. Halfway is the Pbcn structure, or the tetragonal one where the antipolar shift vanishes.", "no_band_to_a_reversed_state": "In r²SCAN+rVV10 the reversed state relaxed to another variant of the polar phase. It ended 0.18 Å rms from the pure polar phase, with 0 atoms over 0.7 Å from its sites, and 10% of the way to another variant of it."}, "across the cation planes": {"motion": "The threefold oxygens go on through a plane of cations, by the Pbcm structure. That moves charge the opposite way to the other two routes.", "barrier_meV_per_formula_unit": {"r²SCAN+rVV10": 115.5, "r²SCAN": 124.5, "PBEsol": 117.4, "LDA": 116.7, "HSE06": 138.9}, "polarisation_uC_per_cm2": {"r²SCAN+rVV10": 59.7, "r²SCAN": 61.5, "PBEsol": 60.3, "LDA": 59.8}, "steepest_slope_as_a_field_there_and_back_MV_per_cm": {"r²SCAN+rVV10": [14.8, 14.6], "r²SCAN": [15.4, 15.2], "PBEsol": [15.3, 15.1], "LDA": [15.7, 15.7]}, "reversed_state's_energy_meV_per_formula_unit": {"r²SCAN+rVV10": 0.1, "r²SCAN": 0.1, "PBEsol": 0.1, "LDA": 0.1}, "r²SCAN+rVV10": {"anions'_mean_travel_against_the_cations_A": 0.654, "effective_charge_of_an_anion_over_that_travel_e": -2.03, "images": {"charge_switched_uC_per_cm2": [0.0, 7.5, 17.1, 28.7, 42.9, 59.4, 76.2, 90.8, 102.4, 111.9, 119.3], "energy_meV_per_formula_unit": [0.0, 6.8, 31.1, 67.7, 101.9, 115.5, 100.9, 66.4, 30.5, 6.6, 0.1], "largest_force_left_eV_per_A": 0.04}}, "top": {"r²SCAN+rVV10": {"a_b_c_A": [5.315, 5.056, 5.068], "angles_deg": [90.1, 90.0, 90.0], "volume_per_cation_site_A3": 34.05, "by_element": {"Ba": {"coordination": 7.2, "bond_A": 2.64, "bader_charge_e": 1.53}, "Zr": {"coordination": 6.1, "bond_A": 2.128, "bader_charge_e": 2.67}, "O": {"coordination": 3.0, "bond_A": 2.121, "bader_charge_e": -1.34}}, "mean_anion_shifts_from_fluorite_A": {"tetragonal_along_a": 0.346, "polar_along_c": 0.612, "antipolar_along_c": 0.612}, "mean_stress_in_the_plane_GPa": 0.6}, "gap_eV": {"r²SCAN+rVV10": 3.83, "HSE06": 4.89}}}}, "lowest_free_path_found": {"search": "PET-MAD relaxed 2 paths, towards 1 reversed state. The one that was kept, by its r²SCAN+rVV10 top, began as the route across the cation planes, taken by single rows of oxygen. It has 9 high summits in PET-MAD, of which r²SCAN+rVV10 refined 2.", "barrier_meV_per_formula_unit": {"r²SCAN+rVV10": 23.0, "r²SCAN": 28.5, "PBEsol": 24.8, "LDA": 22.9, "HSE06": 33.5}, "PET-MAD": {"deepest_well_on_the_way_under_both_polar_states_meV_per_formula_unit": 21}, "r²SCAN+rVV10": {"barrier_eV_per_cell": 0.74, "barrier_over_the_lowest_uniform_one": 0.2, "rows_of_oxygen_at_the_top": {"under a fifth of the way": 4, "on their way": 3, "over four fifths of the way": 1}}, "top": {"r²SCAN+rVV10": {"a_b_c_A": [5.315, 5.056, 5.124], "angles_deg": [90.4, 89.8, 90.0], "volume_per_cation_site_A3": 34.42, "by_element": {"Ba": {"coordination": 7.2, "bond_A": 2.637, "bader_charge_e": 1.54}, "Zr": {"coordination": 6.5, "bond_A": 2.143, "bader_charge_e": 2.67}, "O": {"coordination": 3.2, "bond_A": 2.143, "bader_charge_e": -1.34}}, "mean_anion_shifts_from_fluorite_A": {"tetragonal_along_a": 0.347, "polar_along_c": 0.496, "antipolar_along_c": 0.498}, "mean_stress_in_the_plane_GPa": 1.9}, "gap_eV": {"r²SCAN+rVV10": 4.15, "HSE06": 5.24}}}, "changes": {"from": "ZrO2 with Ba on 6.25% of the cation sites and compensating vacancies on 3.12% of the O sites, stress-free", "the barrier to uniform reversal across the cation planes, in meV per formula unit": {"r²SCAN+rVV10": 2.6, "r²SCAN": 3.1, "PBEsol": 2.8, "LDA": 2.8, "HSE06": 2.7, "methods_agree_on_the_sign": "yes"}, "the barrier on the lowest free path found, in meV per formula unit": {"r²SCAN+rVV10": 1.8, "r²SCAN": 2.2, "PBEsol": 1.6, "LDA": 1.5, "HSE06": 1.9, "methods_agree_on_the_sign": "too close to tell"}, "the polarisation that reverses across the cation planes, in μC/cm²": {"r²SCAN+rVV10": -0.1, "r²SCAN": -0.1, "PBEsol": -0.1, "LDA": -0.1, "methods_agree_on_the_sign": "too close to tell"}}, "r²SCAN+rVV10_structure_at_the_top_across_the_cation_planes": {"cell_A": [[10.631, 0.0, 0.0], [0.0, 10.112, 0.0], [-0.006, -0.021, 10.135]], "fractional_positions": {"Ba": "0.9940 0.9722 0.9821; 0.2555 0.4723 0.2252", "Zr": "0.0177 0.0066 0.4806; 0.9804 0.2455 0.2435; 0.9820 0.2424 0.7257; 0.0133 0.5236 0.9718; 0.0200 0.5068 0.4750; 0.9952 0.7345 0.2398; 0.9849 0.7363 0.7111; 0.2364 0.0232 0.2347; 0.2301 0.0074 0.7326; 0.2547 0.2351 0.9682; 0.2651 0.2359 0.4969; 0.2323 0.5067 0.7278; 0.2696 0.7460 0.9661; 0.2678 0.7421 0.4829; 0.5125 0.0167 0.9776; 0.5203 0.0100 0.4784; 0.4987 0.2412 0.2306; 0.4894 0.2337 0.7235; 0.5095 0.5184 0.9862; 0.5126 0.5174 0.4779; 0.4840 0.7464 0.2341; 0.4828 0.7480 0.7303; 0.7404 0.0182 0.2215; 0.7372 0.0174 0.7303; 0.7659 0.2465 0.9748; 0.7671 0.2482 0.4789; 0.7375 0.5165 0.2307; 0.7294 0.5101 0.7292; 0.7513 0.7413 0.9787; 0.7604 0.7337 0.4851", "O": "0.1372 0.1791 0.1158; 0.1307 0.1594 0.3593; 0.1210 0.1448 0.6052; 0.1241 0.1560 0.8447; 0.0304 0.4320 0.2535; 0.1917 0.4180 0.4896; 0.0515 0.4283 0.7178; 0.1868 0.4250 0.9482; 0.1131 0.6767 0.0929; 0.1257 0.6564 0.3636; 0.1290 0.6443 0.6030; 0.1191 0.6610 0.8491; 0.0631 0.9245 0.2576; 0.1982 0.9278 0.4902; 0.0585 0.9185 0.7174; 0.2194 0.9324 0.9577; 0.3777 0.1079 0.1055; 0.3749 0.1143 0.3519; 0.3796 0.0978 0.6032; 0.3786 0.1128 0.8522; 0.4316 0.3385 0.4395; 0.3108 0.3234 0.7092; 0.4181 0.3454 0.0328; 0.3848 0.6330 0.0974; 0.3880 0.6212 0.3615; 0.3755 0.5994 0.6063; 0.3735 0.5967 0.8531; 0.3153 0.8449 0.2413; 0.4469 0.8312 0.4953; 0.3040 0.8220 0.7290; 0.4538 0.8324 0.9500; 0.6249 0.1556 0.1050; 0.6279 0.1503 0.3544; 0.6252 0.1521 0.6001; 0.6195 0.1543 0.8559; 0.5530 0.4342 0.2288; 0.6880 0.4290 0.4864; 0.5531 0.4196 0.7275; 0.6849 0.4271 0.9757; 0.6252 0.6554 0.1034; 0.6303 0.6541 0.3526; 0.6244 0.6524 0.6081; 0.6220 0.6505 0.8539; 0.5649 0.9272 0.2315; 0.6965 0.9195 0.4797; 0.5619 0.9287 0.7217; 0.6969 0.9345 0.9794; 0.8654 0.1331 0.1110; 0.8762 0.0961 0.3552; 0.8745 0.0991 0.6022; 0.8615 0.1219 0.8466; 0.7961 0.3323 0.2587; 0.9461 0.3212 0.4798; 0.8028 0.3311 0.7112; 0.9346 0.3450 0.9657; 0.8726 0.6068 0.1030; 0.8709 0.6131 0.3562; 0.8702 0.5980 0.6052; 0.8746 0.6150 0.8562; 0.8317 0.8447 0.1740; 0.9389 0.8235 0.4990; 0.8189 0.8392 0.7692"}}, "run_times": ["tighter r²SCAN+rVV10 relaxations of the phases in our DFT code, 6 runs (94 atoms): 48 to 99 s each on 8 vCPUs (AMD EPYC 9755, Intel Xeon).", "one route's r²SCAN+rVV10 relaxations and elastic bands in our DFT code, with starts and steps from PET-MAD, 3 runs (94 atoms): 542 to 846 s each on 8 vCPUs (AMD EPYC 9755).", "a search for paths with PET-MAD, and its r²SCAN+rVV10 saddles in our DFT code, 2 runs (94 atoms): 621 to 933 s each on 16 vCPUs (AMD EPYC 9755).", "r²SCAN+rVV10 single points in our DFT code, with a search for lower electronic states and Bader charges (94 atoms): 1,270 s on 8 vCPUs (AMD EPYC 9755).", "the phases, bands and saddle relaxed again in r²SCAN, in our DFT code, with steps from PET-MAD (94 atoms): 791 s on 8 vCPUs (AMD EPYC 9755).", "tighter r²SCAN relaxations of the phases in our DFT code (94 atoms): 282 s on 8 vCPUs (AMD EPYC 9755).", "r²SCAN single points in our DFT code, with a search for lower electronic states (94 atoms): 602 s on 8 vCPUs (AMD EPYC 9755).", "the phases, bands and saddle relaxed again in PBEsol, in our DFT code, with steps from PET-MAD (94 atoms): 781 s on 8 vCPUs (AMD EPYC 9755).", "tighter PBEsol relaxations of the phases in our DFT code (94 atoms): 233 s on 8 vCPUs (AMD EPYC 9755).", "PBEsol single points in our DFT code, with a search for lower electronic states (94 atoms): 154 s on 8 vCPUs (AMD EPYC 9755).", "the phases, bands and saddle relaxed again in LDA, in our DFT code, with steps from PET-MAD (94 atoms): 838 s on 8 vCPUs (AMD EPYC 9755).", "tighter LDA relaxations of the phases in our DFT code (94 atoms): 117 s on 8 vCPUs (AMD EPYC 9755).", "LDA single points in our DFT code, with a search for lower electronic states (94 atoms): 114 s on 8 vCPUs (AMD EPYC 9755).", "HSE06 single points in our DFT code, with a search for lower electronic states (94 atoms): 51 s on one H100.", "r²SCAN+rVV10 single points in our DFT code, with a search for lower electronic states and Berry phases (94 atoms): 852 s on 8 vCPUs (AMD EPYC 9755).", "r²SCAN single points in our DFT code, with a search for lower electronic states and Berry phases (94 atoms): 514 s on 8 vCPUs (AMD EPYC 9755).", "PBEsol single points in our DFT code, with a search for lower electronic states and Berry phases (94 atoms): 125 s on 8 vCPUs (AMD EPYC 9755).", "LDA single points in our DFT code, with a search for lower electronic states and Berry phases (94 atoms): 152 s on 8 vCPUs (AMD EPYC 9755)."]}